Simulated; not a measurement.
{"material": "amorphous In₄₉Ge₂₉Zn₁₄Sn₈ oxide", "family": "amorphous oxide semiconductors", "design": {"base": "In", "second": "Sn", "second_percent": 8, "third": "Ge", "third_percent": 29, "fourth": "Zn", "fourth_percent": 14}, "nominal_atomic_percent": {"Ge": 11.09, "In": 18.74, "O": 61.76, "Sn": 3.06, "Zn": 5.35}, "method": "One cell of this glass, which learned potentials quenched from the melt and DFT then relaxed. One cell's values scatter about the glass's. Springs kept the hot anions from pairing. So fast a quench leaves more disorder than a real glass has, and the composition may really crystallise or unmix. VASP then calculated the cells in r²SCAN+rVV10 at one k-point, without spin. A cell counts as relaxed if no force is over 0.15 eV/Å. A learned potential proposes how the ions follow a strain or a field, and directions in which it slides are pinned. That can leave one cell's modulus a fifth too high. The moduli are Voigt's averages, an upper bound. Neighbours are counted within 1.32 times the cation's usual distance to its three nearest anions, and their means are over the cations. The mean bond length averages each kind of bond's median. The formation energy is from the elements' crystals and molecules, whose runs had their own cutoff and k-meshes, with no correction. The electrons' responses are plain r²SCAN's. The spectrum is of independent electrons on a finer mesh, with the empty bands raised by HSE06's shift. Tauc's line is fitted where α is 30,000 to 200,000 per cm, and no gap is given where it ends well below the cells' lowest transitions. The index is at 633 nm, from ε∞ in a finite field, with that spectrum's dispersion.", "check_against_measurements": {"summary": "Against measurements on dense films and bulk glasses of oxides and oxynitrides, this method's mean error, and its root-mean-square error in a change, were: density 1% low and 5% (45 cases); Young's modulus 18% low and 21% (29 cases); index 1% high and 3% (34 cases); dielectric constant κ 3% low and 37% (76 cases); Tauc gap 13% low and 23% (31 cases, and 1 with no value). Over amorphous materials of all sorts, they were 1% high and 2% for 50 bond lengths, and 1% high and 13% for 53 coordination numbers. No formation energy or thermal conductivity was compared.", "properties": {"density": {"bar": "met", "least_change_taken_as_resolved": "12%"}, "Young's modulus": {"bar": "missed, with an error in a change of 21% (23% among films), against a bar of 11% and 64% for predicting no change", "least_change_taken_as_resolved": "26%"}, "refractive index": {"bar": "missed, with an error in a change of 4.1% among films, against a bar of 3.5% and 19% for predicting no change", "least_change_taken_as_resolved": "7%"}, "dielectric constant κ": {"bar": "missed, with an error in a change of 37% (45% among films), against a bar of 15% and 90% for predicting no change", "least_change_taken_as_resolved": "57%"}, "mean bond length": {"bar": "missed, with an error in a change of 2.7% among films, against a bar of 2% and 22% for predicting no change", "least_change_taken_as_resolved": "4%"}, "mean coordination number": {"bar": "missed, with an error in a change of 13% (15% among films), against a bar of 10% and 69% for predicting no change", "least_change_taken_as_resolved": "17%"}}}, "atoms_in_the_cell": {"Ge": 11, "In": 18, "O": 60, "Sn": 3, "Zn": 5}, "density_g_per_cm3": 6.106, "youngs_modulus_gpa": 93.246, "mean_coordination": 5.243, "mean_bond_length_angstrom": 2.056, "formation_energy_ev_per_atom": -1.745, "bulk_modulus_gpa": 96.624, "shear_modulus_gpa": 34.815, "failures": [], "structure_from_the_learned_potential": {"cubic_cell_side_angstrom": 10.733, "positions_angstrom": {"Ge": [[8.04, 7.092, 3.669], [4.724, 4.446, 3.366], [7.409, 4.07, 4.804], [4.17, 10.214, 8.047], [3.908, 2.115, 9.405], [8.94, 9.793, 4.547], [0.308, 4.247, 3.163], [6.512, 7.03, 0.949], [4.263, 10.695, 4.632], [0.443, 0.874, 0.369], [7.363, 7.103, 8.521]], "In": [[1.397, 10.137, 3.165], [8.723, 9.309, 0.366], [5.281, 7.041, 5.614], [0.08, 6.423, 8.429], [4.777, 10.077, 0.845], [1.039, 3.353, 8.937], [1.813, 1.046, 6.552], [10.577, 3.577, 6.005], [1.832, 8.65, 10.558], [3.986, 4.06, 6.487], [6.453, 1.454, 3.168], [6.949, 0.973, 9.728], [3.407, 7.723, 2.78], [2.851, 4.965, 0.55], [4.027, 7.161, 8.594], [10.636, 6.173, 0.769], [2.893, 2.304, 2.737], [8.239, 3.818, 8.219]], "O": [[1.752, 8.264, 4.322], [0.763, 9.893, 6.865], [1.698, 4.001, 2.135], [3.034, 0.815, 8.591], [5.915, 4.745, 5.626], [0.393, 7.026, 6.433], [6.45, 5.291, 1.049], [8.815, 10.259, 9.203], [9.045, 5.202, 10.607], [8.455, 10.04, 6.186], [3.731, 8.701, 7.106], [7.757, 2.028, 1.658], [9.729, 3.486, 2.1], [0.163, 2.592, 4.067], [5.81, 0.756, 5.029], [8.145, 5.365, 3.75], [7.902, 7.578, 1.952], [0.781, 4.924, 4.769], [9.87, 0.19, 1.386], [4.814, 3.208, 8.355], [3.72, 3.43, 4.425], [7.886, 1.773, 7.914], [2.654, 3.003, 10.236], [7.188, 7.723, 10.19], [5.839, 10.713, 8.122], [4.931, 1.303, 10.562], [4.506, 6.155, 3.661], [2.156, 3.2, 7.039], [2.564, 0.727, 4.319], [4.341, 5.755, 10.02], [6.989, 5.409, 8.506], [8.076, 2.377, 4.441], [1.429, 1.161, 1.805], [1.832, 7.643, 8.632], [3.689, 6.153, 6.683], [6.865, 10.294, 0.541], [2.749, 9.456, 1.671], [5.115, 7.965, 1.403], [0.029, 1.863, 7.216], [6.92, 7.827, 4.726], [9.449, 8.125, 4.11], [6.295, 3.66, 3.322], [4.564, 0.657, 2.708], [5.988, 7.69, 7.633], [10.466, 2.143, 10.096], [3.737, 0.265, 6.373], [10.533, 5.963, 2.757], [4.345, 8.959, 4.337], [9.001, 7.511, 8.078], [10.265, 4.449, 7.984], [10.436, 8.092, 0.066], [7.185, 3.161, 10.048], [3.971, 9.205, 9.657], [1.037, 10.462, 9.985], [8.005, 10.625, 3.33], [8.548, 4.244, 6.159], [1.118, 5.262, 9.976], [2.18, 6.89, 1.19], [10.411, 0.003, 4.148], [4.197, 3.818, 1.792]], "Sn": [[8.04, 3.933, 1.009], [1.872, 8.295, 6.503], [9.4, 1.579, 2.99]], "Zn": [[5.722, 4.484, 9.72], [9.634, 9.337, 7.591], [6.958, 0.581, 6.59], [0.33, 6.828, 4.463], [9.682, 1.058, 8.511]]}}, "structure_relaxed_by_dft": {"cubic_cell_side_angstrom": 10.703, "positions_angstrom": {"Ge": [[8.048, 7.063, 3.662], [4.851, 4.438, 3.497], [7.46, 3.981, 4.744], [4.162, 10.207, 8.014], [3.899, 2.112, 9.38], [8.914, 9.748, 4.575], [0.275, 4.247, 3.153], [6.478, 7.051, 0.941], [4.263, 0.018, 4.605], [0.499, 0.842, 0.351], [7.317, 7.099, 8.459]], "In": [[1.386, 10.122, 3.137], [8.701, 9.267, 0.388], [5.166, 7.282, 5.56], [0.084, 6.437, 8.396], [4.721, 10.049, 0.829], [1.057, 3.366, 8.91], [1.798, 1.078, 6.488], [10.477, 3.563, 5.988], [1.801, 8.551, 10.549], [3.977, 4.043, 6.472], [6.485, 1.342, 3.082], [6.933, 0.973, 9.755], [3.391, 7.685, 2.763], [2.847, 4.965, 0.597], [4.022, 7.155, 8.556], [10.491, 6.051, 0.717], [2.889, 2.362, 2.739], [8.253, 3.858, 8.377]], "O": [[1.772, 8.261, 4.314], [0.739, 9.902, 6.869], [1.631, 3.984, 2.084], [3.001, 0.826, 8.568], [5.839, 4.574, 5.322], [0.395, 7.012, 6.401], [6.385, 5.326, 1.063], [8.792, 10.248, 9.22], [8.933, 4.999, 10.558], [8.423, 10.048, 6.207], [3.722, 8.69, 7.024], [7.833, 1.878, 1.587], [9.62, 3.497, 2.161], [0.211, 2.566, 4.046], [5.829, 0.797, 4.999], [8.174, 5.333, 3.739], [7.899, 7.559, 1.938], [0.728, 4.916, 4.765], [9.947, 0.096, 1.416], [4.801, 3.199, 8.311], [3.73, 3.382, 4.435], [7.868, 1.828, 7.965], [2.667, 3.023, 10.228], [7.184, 7.697, 10.145], [5.829, 0.03, 8.109], [4.896, 1.289, 10.557], [4.509, 6.177, 3.693], [2.148, 3.208, 7.029], [2.543, 0.735, 4.309], [4.295, 5.774, 10.005], [6.904, 5.404, 8.427], [8.123, 2.296, 4.427], [1.484, 1.17, 1.78], [1.843, 7.632, 8.587], [3.762, 6.12, 6.666], [6.821, 10.232, 0.571], [2.729, 9.426, 1.66], [5.086, 7.975, 1.41], [0.021, 1.867, 7.191], [6.951, 7.801, 4.746], [9.457, 8.095, 4.108], [6.428, 3.601, 3.107], [4.545, 0.649, 2.71], [5.961, 7.749, 7.592], [10.482, 2.124, 10.077], [3.744, 0.306, 6.353], [10.503, 5.976, 2.713], [4.372, 8.969, 4.307], [8.964, 7.484, 8.02], [10.239, 4.461, 7.962], [10.362, 7.977, 10.684], [7.032, 3.152, 10.112], [3.967, 9.178, 9.601], [1.05, 10.368, 9.95], [8.009, 10.516, 3.295], [8.453, 4.188, 6.197], [1.111, 5.268, 9.947], [2.172, 6.873, 1.207], [10.396, 10.695, 4.184], [4.189, 3.887, 1.889]], "Sn": [[7.859, 3.878, 1.144], [1.835, 8.315, 6.486], [9.437, 1.529, 2.974]], "Zn": [[5.656, 4.497, 9.704], [9.595, 9.332, 7.615], [6.955, 0.676, 6.593], [0.357, 6.821, 4.42], [9.653, 1.076, 8.499]]}}, "run_times": ["melt and quench on the learned potential PET-MAD-S 1.6 (with VASP's single points, to correct its pressure), 6 runs (97 to 104 atoms): 1,695 to 5,888 s each on 16 vCPUs (AMD EPYC, Intel Xeon).", "r²SCAN+rVV10 relaxation in VASP, 6 runs (97 to 104 atoms): 914 to 2,951 s each on 16 vCPUs (AMD EPYC, Intel Xeon).", "r²SCAN response to a field in VASP, 4 runs (97 to 104 atoms): 1,687 to 5,859 s each on 16 vCPUs (AMD EPYC, Intel Xeon).", "r²SCAN+rVV10 force constants in VASP, 4 runs (97 to 104 atoms): 1,349 to 2,254 s each on 16 vCPUs (AMD EPYC, Intel Xeon).", "r²SCAN+rVV10 elastic constants in VASP, 6 runs (97 to 104 atoms): 1,677 to 3,835 s each on 16 vCPUs (AMD EPYC, Intel Xeon).", "HSE06 levels in VASP, 4 runs (97 to 104 atoms): 203 to 347 s each on 16 vCPUs (Intel Xeon).", "r²SCAN optical spectrum in VASP, 4 runs (97 to 104 atoms): 1,738 to 3,006 s each on 16 vCPUs (AMD EPYC, Intel Xeon)."]}